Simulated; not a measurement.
{"formula": "CsTl2AcCl6", "space_group": "R3", "property": "effective masses", "method": {"name": "r²SCAN+rVV10 without spin–orbit coupling or phonons, as the bare bands' conductivity masses, averaged over each edge's carriers at 300 K", "program": "The DFT code and BoltzTraP2 26.3.1", "known_error": "Without spin–orbit coupling, masses in compounds of Tl, Pb, Bi, Po or At can be far off, and in our tests on two lead chalcogenides were about four times the measured ones or more."}, "notes": ["A carrier's mass is the harmonic mean over directions.", "The distance to the next band is the least at one k-point, among the states within 0.1 eV of the edge.", "Spin–orbit coupling on its heavy atoms can change the masses markedly.", "Coordinates of k are in the reciprocal axes of the conventional cell.", "The remaining notes are on the crystal's structure and ground state.", "Without spin–orbit coupling, the gap in r²SCAN+rVV10 of a halide of Tl or Pb is typically about 10% too narrow.", "With spin–orbit coupling a gap in r²SCAN+rVV10 is usually too narrow, so it needn't be nearer the real one than the gap without."], "caution": "The crystal's structure or ground state is in some doubt; see the notes after the results.", "structure": {"cell": {"a": 8.202, "c": 18.817}, "sites": [["Cs", "3a", 0, 0, 0], ["Tl", "3a", 0, 0, 0.2324], ["Tl", "3a", 0, 0, 0.7521], ["Ac", "3a", 0, 0, 0.5276], ["Cl", "9b", 0.0458, 0.7151, 0.1266], ["Cl", "9b", 0.0917, 0.3893, 0.298]], "relaxed_in": "r²SCAN+rVV10", "starting_structure": "a calculated one from the Alexandria database"}, "values": {"electron_mass_mₑ": 1.3, "electron_masses_by_direction_mₑ": {"in the ab plane": 1.5, "along c": 0.95}, "electron_density_of_states_mass_mₑ": 3.4, "effective_density_of_conduction_states_at_300_K_per_cm3": 1.6e+20, "conduction_bottom_at": "zone-boundary point k = (0, 0.5, 1)", "distance_to_the_next_conduction_band_eV": 0.24, "hole_mass_mₑ": 2.7, "hole_masses_by_direction_mₑ": {"in the ab plane": 2.2, "along c": 5.4}, "hole_density_of_states_mass_mₑ": 2.5, "effective_density_of_valence_states_at_300_K_per_cm3": 9.7e+19, "valence_top_at": "Γ", "distance_to_the_next_valence_band_eV": 0.41}, "ground_state": {"method": "r²SCAN+rVV10", "program": "dft", "energy_above_hull_meV_per_atom": 94, "magnetic_order": "none"}, "notes_on_the_results": {"notes": ["The remaining notes are on the crystal's structure and ground state.", "The crystal's relaxation moved far from the starting structure."]}, "run_times": {"this_property": ["r²SCAN+rVV10 single point with band energies (10 atoms, 3×3×3 k-mesh, bands at 30 k-points): 51 s on 4 vCPUs (Intel Xeon).", "r²SCAN+rVV10 single point with band energies, 4 runs (10 atoms, 3×3×3 k-mesh): from 89 s to 98 s (both of those: bands at 320 k-points) on 16 vCPUs (Intel Xeon), summing to 6.3 min.", "BoltzTraP2, band interpolation and Boltzmann transport (10 atoms, 5 bands, 485 irreducible k-points): 6 s on 4 vCPUs (AMD EPYC).", "Together these used 1.7 vCPU-hours."]}}